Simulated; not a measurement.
{"series": "Ni(iPr-dad)2* → Ni(CH3CH(CH3)NCHCHNC(CH3)CH3)(iPr-dad)* + H* (iPr-dad is 1,4-diisopropyl-1,4-diazabutadiene, C8H16N2) on NiSi(111)", "what_changes": "the layer that covers the face", "about": "These values are gathered from the members' own records, and the series may have further members that aren't given here. A pair of members is compared in the methods that have both. The methods disagree on it if two put it in opposite orders, each by more than any stated margin, and it's otherwise too close to tell if one is within that margin. Signs are counted likewise. A percentage is null where the mean size is within the margin. Agreement between methods doesn't show that they're right.", "quantities": [{"quantity": "the top above the free molecule, in eV", "methods_and_checks": ["Plane-wave PAW DFT. rev-vdW-DF2 made the structures and vibrations, from starts that learned potentials proposed, and r²SCAN+rVV10, optB88-vdW and RPBE are single points on those structures. optB88-vdW is close kin to rev-vdW-DF2, so their agreement shows little. RPBE has no dispersion, so it binds large fragments too weakly, to the slab and to each other. A star marks what is adsorbed. Energies are electronic, with no zero-point energy unless they say so. PET-MAD ran with D3 dispersion. A covered cell keeps its whole layer, and no barrier to getting through that is counted. Against 15 barriers of small molecules on Ru, Rh, Ir and NiAl, derived from measurements (three are those of functionals that match molecular beams, one of them RPBE), the mean absolute error was 0.41 eV (46% of the mean size) in rev-vdW-DF2, 0.50 (55%) in r²SCAN+rVV10, 0.35 (39%) in optB88-vdW and 0.16 (18%) in RPBE. On average rev-vdW-DF2 put the 7 from the gas 0.56 eV (77%) too low, the 5 splittings on the surface 0.29 eV (31%) too low and the 3 recombinations 0.28 eV (22%) too high. In rev-vdW-DF2, 29 differences between them of over 0.2 eV (0.87 on average) were 58% off, and 86% had the right sign. So rev-vdW-DF2 missed our pass mark (0.2 eV and 25%, with differences under 50% off and 85% right in sign). RPBE met it. Trends between faces are barely tested. No measured case had a halogen, a precursor or a large ligand, or was on Mo or a silicide. That check is of clean faces. Among spectators only two values were checked, water's binding among O on Ru and CO's barrier to burning among O on Rh (with 0.44 of a layer, against the measured 0.5), and the mean absolute error was 0.18 eV (20% of the mean size) in rev-vdW-DF2, 0.33 (37%) in r²SCAN+rVV10, 0.18 (21%) in optB88-vdW and 0.27 (30%) in RPBE. These are too few for a pass."], "members": [{"member": "none", "rev-vdW-DF2": -1.4, "r²SCAN+rVV10": -1.73, "optB88-vdW": -1.52, "RPBE": 1.25}, {"member": "iPr-dad*, 1 in the cell, or 0.6 a nm² (iPr-dad is 1,4-diisopropyl-1,4-diazabutadiene, C8H16N2)", "note": "Its own record lists doubts.", "rev-vdW-DF2": -0.18, "r²SCAN+rVV10": -0.52, "optB88-vdW": -0.56, "RPBE": 2.09}, {"member": "N(CH3)2*, 2 in the cell, or 1.3 a nm²", "note": "Its own record lists doubts.", "rev-vdW-DF2": -0.79, "r²SCAN+rVV10": -1.19, "optB88-vdW": -1.05, "RPBE": 1.64}, {"member": "H*, 4 in the cell, or 2.6 a nm²", "note": "Its own record lists doubts.", "rev-vdW-DF2": -0.87, "r²SCAN+rVV10": -1.33, "optB88-vdW": -1.09, "RPBE": 1.11}, {"member": "Si*, 4 in the cell, or 2.6 a nm²", "note": "Its own record lists doubts.", "rev-vdW-DF2": -1.24, "r²SCAN+rVV10": -1.25, "optB88-vdW": -1.48, "RPBE": 1.33}, {"member": "CH3*, 6 in the cell, or 3.9 a nm²", "note": "Its own record lists doubts.", "rev-vdW-DF2": -0.22, "r²SCAN+rVV10": -0.73, "optB88-vdW": -0.52, "RPBE": 2.09}, {"member": "Cl*, 6 in the cell, or 3.9 a nm²", "note": "Its own record lists doubts. ", "rev-vdW-DF2": -0.77, "r²SCAN+rVV10": -1.22, "optB88-vdW": -1.11, "RPBE": 1.65}, {"member": "I*, 6 in the cell, or 3.9 a nm²", "note": "Its own record lists doubts.", "rev-vdW-DF2": -0.62, "r²SCAN+rVV10": -0.9, "optB88-vdW": -0.92, "RPBE": 2.35}, {"member": "Ni*, 12 in the cell, or 7.8 a nm²", "note": "Its own record lists doubts.", "rev-vdW-DF2": -1.81, "r²SCAN+rVV10": -2.24, "optB88-vdW": -1.95, "RPBE": 0.99}, {"member": "Si*, 20 in the cell, or 13.0 a nm²", "note": "Its own record lists doubts.", "rev-vdW-DF2": -0.63, "r²SCAN+rVV10": -0.98, "optB88-vdW": -0.88, "RPBE": 1.53}], "agreement": {"margin": 0.05, "all methods but RPBE": {"on_each_member's_sign": {"agree": 10, "disagree": 0}, "on_each_pair's_order": {"agree": 37, "disagree": 1, "too_close_to_tell": 7}}, "all methods": {"on_each_member's_sign": {"agree": 0, "disagree": 10}, "on_each_pair's_order": {"agree": 32, "disagree": 6, "too_close_to_tell": 7}}, "r²SCAN+rVV10 against rev-vdW-DF2": {"on_each_member's_sign": {"agree": 10, "disagree": 0}, "on_each_pair's_order": {"agree": 40, "disagree": 1, "too_close_to_tell": 4}, "mean_difference": -0.356, "mean_absolute_difference_as_percent_of_the_mean_size": 41.7, "mean_absolute_difference_in_changes_between_members_as_percent_of_their_mean_size": 25.0}, "optB88-vdW against rev-vdW-DF2": {"on_each_member's_sign": {"agree": 10, "disagree": 0}, "on_each_pair's_order": {"agree": 39, "disagree": 0, "too_close_to_tell": 6}, "mean_difference": -0.255, "mean_absolute_difference_as_percent_of_the_mean_size": 29.9, "mean_absolute_difference_in_changes_between_members_as_percent_of_their_mean_size": 16.2}, "RPBE against rev-vdW-DF2": {"on_each_member's_sign": {"agree": 0, "disagree": 10}, "on_each_pair's_order": {"agree": 36, "disagree": 6, "too_close_to_tell": 3}, "mean_difference": 2.46, "mean_absolute_difference_as_percent_of_the_mean_size": 287.9, "mean_absolute_difference_in_changes_between_members_as_percent_of_their_mean_size": 60.1}}}]}